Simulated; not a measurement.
{"fragment": "MoCl5", "formula": "MoCl5", "covered_by": "Cl*, 10 in the cell, or 7.4 a nm²", "face": "Mo₃Si(110)", "about": "Part of a network of reactions for the thermal atomic layer deposition of Mo3Si on itself. The slab was cut from the crystal at rev-vdW-DF2's lattice (a = 4.891 Å), and is 6.7 Å thick, with its lowest 44% of atoms held and Si outermost. In rev-vdW-DF2 it had the lowest surface energy of 15 endings of 5 low-index faces that aren't polar, each in its smallest cell, at chemical potentials midway between those of the film's equilibria with its two neighbouring solids. In rev-vdW-DF2's tests of this slab with Cl, CO and an adatom, a finer k-mesh than the energies' moved an energy of adsorption by up to 0.008 eV (0.5%), a wider cell (where the site was the same) by 0.005 eV (0.3%), and more held layers by 0.05 eV (3.1%), where the percentages are of those energies' mean size.", "method": "Plane-wave PAW DFT in our DFT code. rev-vdW-DF2 made the structures and vibrations, from starts that learned potentials proposed, and r²SCAN+rVV10, optB88-vdW and RPBE are single points on those structures. optB88-vdW is close kin to rev-vdW-DF2, so their agreement shows little. RPBE has no dispersion, so it binds large fragments too weakly, to the slab and to each other. A star marks what is adsorbed. Energies are electronic, with no zero-point energy unless they say so. PET-MAD ran with D3 dispersion. The slab is Mo48Si24, with its lowest 32 atoms held, in a cell of 1.35 nm² by 27.5 Å, with a dipole correction. Its k-mesh is 2×2 shifted for structures and 3×3 shifted for energies, which are extrapolated from a Gaussian smearing of 0.2 eV. Each energy had a search for lower electronic states. rev-vdW-DF2's also tested for a magnet, and the other methods have spin only where it found one. In a bond or a structure the slab's atoms are marked (s) and the layer's (l), and z is from the slab's highest atom under the layer alone. Atoms count as bonded within 1.22 times the sum of their covalent radii plus 0.1 Å, and hollows of different stacking aren't told apart. Wavenumbers are with the slab held still, so by the reduced mass the stretch of a bond to one of its atoms is too low, by up to about half where that atom is much the lighter. The layer is held still too, so the stretch of a heavy atom's bond to one of its light atoms can be several times too low. The layer's copies are spectators, and whatever the equation names is added to them. Every structure has that same count, which stay whole on the slab but are arranged anew, and its energy is taken against the layer alone, as its own search arranged it, which needn't be the lowest way. What is added can squeeze the spectators into the rest of a small cell, which can cost more than on a wide face at this coverage. Only a metal atom that is added, bare or in a complex, may bond to spectators, and not if one of its ligands is their like. Any other bond to one counts as another species, and so as another step. Whether such a layer would form, or last at a process's temperature, isn't tested here.", "the_layer_alone_in_rev-vdW-DF2": {"copies_by_their_bonds": {"Cl to 1 Mo and 1 Si": 6, "Cl to 1 Mo": 2, "Cl to 1 Si": 2}}, "known_errors": ["Against 9 binding energies of H, O and small molecules on Ru, Rh and Ir, derived from measurements, the mean absolute error was 0.33 eV (29% of the mean size) in rev-vdW-DF2, 0.49 (43%) in r²SCAN+rVV10, 0.33 (29%) in optB88-vdW and 0.29 (25%) in RPBE. In rev-vdW-DF2, all of them were too strong. RPBE's error is mostly that of NH₃ and two alkanes, which it binds too weakly or not at all. In rev-vdW-DF2, 7 differences between them of over 0.2 eV (0.61 on average) were 25% off, and 100% had the right sign. So rev-vdW-DF2 missed our pass mark (0.2 eV and 25%, with differences under 50% off and 85% right in sign). Trends between faces are barely tested. No measured case had a halogen, a precursor or a large ligand, or was on Mo or a compound.", "In all 26 whole reactions that were checked against tabulated enthalpies (of metal halides, carbonyls and RuO₄), all four methods put the way from the gaseous precursor to the film too far uphill, by a mean 1.6 to 1.9 eV a molecule (47% to 57% of the mean size). Their spread doesn't show this error, and how it's shared among the steps is unknown.", "That check is of clean faces. Among spectators only two values were checked, water's binding among O on Ru and CO's barrier to burning among O on Rh (with 0.44 of a layer, against the measured 0.5), and the mean absolute error was 0.18 eV (20% of the mean size) in rev-vdW-DF2, 0.33 (37%) in r²SCAN+rVV10, 0.18 (21%) in optB88-vdW and 0.27 (30%) in RPBE. These are too few for a pass.", "A lower arrangement may exist. A fragment that is no step's reactant has seldom had such a start.", "Of 161 random states and tops on covered faces, a search twice as long from another seed found one lower by over 0.1 eV for 29 (18%), by 1.12 eV at most, and only a higher one for 25. It found one for 1 of the 2 that had none.", "In 14 random cases with no spin in the narrower cells, VASP's r²SCAN+rVV10 gave the saddles' heights over their two ends within 0.008 eV of this program's on average (1.0% of their mean size), and 0.04 eV at worst."], "search": "The learned potential PET-MAD relaxed 56 starts, and then 48 changes to the lowest. The starts brought the free molecule down onto the layer or into a hole in it, or took its poses from the clean face, so a lower form may lie behind a barrier. Some were set aside, as it bonded to a spectator (4 starts). Another learned potential relaxed the lowest again. DFT relaxed 6 of the proposed structures.", "reaction": "MoCl5(g) → MoCl5*", "its_energy_eV": {"covered": {"rev-vdW-DF2": -0.87, "r²SCAN+rVV10": -1.23, "optB88-vdW": -1.0, "RPBE": 0.62, "range": "1.85 eV, 199% of their mean size (0.36 eV without RPBE)", "signs": "differ, but only by RPBE's"}, "clean": {"rev-vdW-DF2": -3.71, "r²SCAN+rVV10": -3.9, "optB88-vdW": -3.64, "RPBE": -2.01}}, "rise_from_the_clean_face_eV": {"rev-vdW-DF2": 2.84, "r²SCAN+rVV10": 2.67, "optB88-vdW": 2.64, "RPBE": 2.63, "range": "0.21 eV, 8% of their mean size (0.20 eV without RPBE)", "signs": "agree"}, "entrance": {"about": "A rough estimate of what it costs to get through the layer. PET-MAD pressed the molecule through the layer onto the slab and lifted it off in several ways, and DFT relaxed only the highest point of the lowest one or two, with the height of its centre held and springs that keep its bonds from stretching far, which can raise it. A point whose layer then moved by over 0.8 Å is passed over, so the easiest way in may be lower. It lay 2.3 Å from the slab. That is no saddle, it includes any rearranging of the layer, and the factor has no entropy. In rev-vdW-DF2 it takes 0.6 eV/Å to hold it there, so it's on a steep slope, and the top lies elsewhere. The layer moved by up to 0.3 Å in that relaxation, so a point further in may lie higher.", "above_the_free_molecule_eV": {"rev-vdW-DF2": 1.4, "r²SCAN+rVV10": 1.29, "optB88-vdW": 1.48, "RPBE": 4.18, "range": "2.89 eV, 138% of their mean size (0.19 eV without RPBE)", "signs": "agree"}, "°C": [200, 300, 400], "log10_Boltzmann_factor": {"rev-vdW-DF2": [-14.9, -12.3, -10.5], "r²SCAN+rVV10": [-13.8, -11.4, -9.7], "optB88-vdW": [-15.8, -13.0, -11.1], "RPBE": [-44.6, -36.8, -31.3], "range": [30.8, 25.4, 21.6], "range_without_RPBE": [2.0, 1.6, 1.4]}}, "in_rev-vdW-DF2": {"bonded": "Cl to 1 Mo; Cl to 1 Si", "bonded_on_the_clean_face": "Mo to 2 Mo and 2 Si; Cl to 1 Mo (×2); Cl to 1 Si (×2)", "bonds_to_the_slab_Å": {"Cl3–Mo(s)": [2.45], "Cl4–Si(s)": [2.54]}, "own_bonds_Å": {"Mo1–Cl2": 2.24, "Mo1–Cl3": 2.56, "Mo1–Cl4": 2.3, "Mo1–Cl5": 2.28, "Mo1–Cl6": 2.24}, "bader_charge_e": -0.52, "bader_charges_e": {"Mo1": 1.75, "Cl2": -0.4, "Cl3": -0.56, "Cl4": -0.48, "Cl5": -0.43, "Cl6": -0.4}, "work_function_eV": {"the_layer_alone": 5.65, "with_it": 5.88}, "moment_of_the_cell_μB": 1.84, "wavenumbers_cm-1": "21 31 35 58 66 75 92 111 121 136 137 160 193 270 327 376 400 419", "to_the_nearest_spectators_Å": ["Cl3–Cl(l) 3.32", "Cl3–Cl(l) 3.38", "Cl4–Cl(l) 3.40"], "structure_Å": "Mo1 0.00 0.00 3.87; Cl2 -0.54 -2.05 4.59; Cl3 0.90 -1.15 1.77; Cl4 -1.26 1.18 2.36; Cl5 -0.91 1.13 5.63; Cl6 2.12 0.62 4.27; Mo(s) 0.60 -1.11 -0.66; Si(s) -1.15 0.73 -0.14; Cl(l) 0.28 -4.40 1.47; Cl(l) 3.77 -2.93 1.57; Cl(l) -4.21 2.68 1.56"}, "notes": ["MoCl5* is bound differently on the clean face (Mo to 2 Mo and 2 Si; Cl to 1 Mo (×2); Cl to 1 Si (×2)), so the two faces' values are of unlike states."], "doubts": ["Some of these results are doubtful; see the notes after them."], "notes_on_the_results": {"doubts": ["On PET-MAD 14 of 112 starts of MoCl5* on the clean face broke up, so it may split as it lands. Its state is only the lowest that stayed whole."]}, "run_times": ["a search for a fragment's layers with the learned potential PET-MAD (92 atoms): 3,029 s on 16 vCPUs (AMD EPYC).", "anneals by molecular dynamics, and relaxations with a learned potential, and not DFT (82 atoms): 42 s on one shared H100.", "relaxations with a learned potential, and not DFT, 2 runs (82 to 88 atoms): 2 s each on one shared H100.", "rev-vdW-DF2 relaxation of a slab in our DFT code, 11 runs (82 to 88 atoms): 70 to 1,180 s each on 16 vCPUs (AMD EPYC, Intel Xeon).", "rev-vdW-DF2 single point on a slab in our DFT code, with a search for lower electronic states, 7 runs (82 to 88 atoms): 22 to 773 s each on 16 vCPUs (AMD EPYC, Intel Xeon).", "a search for a fragment's poses with the learned potential PET-MAD (78 atoms): 893 s on 16 vCPUs (AMD EPYC).", "a search for a fragment's poses among spectators with the learned potential PET-MAD (88 atoms): 781 s on 16 vCPUs (AMD EPYC).", "r²SCAN+rVV10 single point on a slab in our DFT code, with a search for lower electronic states, 4 runs (82 to 88 atoms): 185 to 407 s each on 16 vCPUs (AMD EPYC).", "optB88-vdW single point on a slab in our DFT code, with a search for lower electronic states, 4 runs (82 to 88 atoms): 49 to 326 s each on 16 vCPUs (AMD EPYC, Intel Xeon).", "RPBE single point on a slab in our DFT code, with a search for lower electronic states, 4 runs (82 to 88 atoms): 44 to 267 s each on 16 vCPUs (AMD EPYC, Intel Xeon).", "rev-vdW-DF2 force constants of an adsorbate by finite differences in our DFT code (88 atoms): 1,120 s on 16 vCPUs (AMD EPYC).", "rev-vdW-DF2 relaxation with a molecule's height held in our DFT code, with the learned potential PET-MAD choosing the steps (88 atoms): 222 s on 16 vCPUs (AMD EPYC)."]}